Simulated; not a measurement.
{"formula": "Ca2AlNbO6", "space_group": "P2_1/c", "property": "the electronic and static permittivities, Born charges and optical vibrations at Γ", "method": {"name": "the dielectric response, starting from the crystal as relaxed in r²SCAN0", "program": "our DFT code", "run_in": "r²SCAN0", "by_quantity": ["birefringence: r²SCAN0, of the electrons alone, at long wavelengths; in size", "refractive index: r²SCAN0, of the electrons alone, at long wavelengths"], "in_general": "Perturbation theory gives the electronic permittivity and, except in most magnets, the Born charges. Where it can't take the ground state's functional, another stands in. Harmonic vibrations give the ions' part. Against measurements, r²SCAN's electronic permittivity was typically 5% off (HSE06's 2%), at worst 31% high or 66% low, and the top frequency 3%. Across 120 crystals, r²SCAN's static permittivity was typically 4% off below 20, and 21% above. Our DFT code gives the electrons' response and force constants. A repeat uses VASP. Our own scripts take slopes where runs give only forces or Berry phases, impose symmetry and sum rules, find the modes, and apply Gonze and Lee's formulas.", "caveats": ["Our DFT code calculated the response to a field and the vibrations at Γ by perturbation theory in r²SCAN0, for the relaxed crystal. The force constants come from a coarser k-mesh than usual, and are corrected by the change that r²SCAN shows between the two. The field's k-mesh was a little too coarse. So the response is corrected by two thirds of the change that r²SCAN shows from that mesh to a converged one, since HSE06's electronic permittivity changed by about that share in our tests."]}, "values": {"electronic_permittivity": 3.82, "static_permittivity": 22.4, "refractive_index": 1.954, "birefringence": 0.012, "lowest_optical_vibration_at_Γ_in_cm⁻¹": 129, "highest_vibration_at_Γ_without_the_longitudinal_shift_in_cm⁻¹": 869, "highest_vibration_at_Γ_with_the_longitudinal_shift_in_cm⁻¹": 869}, "structure": {"cell": {"a": 5.333, "b": 5.392, "c": 9.248, "beta": 125.09}, "sites": [["Ca", "4e", 0.2417, 0.0352, 0.749], ["Al", "2a", 0, 0, 0], ["Nb", "2d", 0.5, 0, 0.5], ["O", "4e", 0.1724, 0.2177, 0.4636], ["O", "4e", 0.2456, 0.7098, 0.4631], ["O", "4e", 0.3156, 0.0157, 0.2454]], "relaxed_in": "r²SCAN0", "starting_structure": "a calculated one from the Open Quantum Materials Database"}, "notes_on_the_results": {"notes": ["Our DFT code calculated the response to a field and the vibrations at Γ by perturbation theory in r²SCAN0, for the relaxed crystal. The force constants come from a coarser k-mesh than usual, and are corrected by the change that r²SCAN shows between the two. The field's k-mesh was a little too coarse. So the response is corrected by two thirds of the change that r²SCAN shows from that mesh to a converged one, since HSE06's electronic permittivity changed by about that share in our tests. Uncorrected, its mean is 3.78.", "Electronic permittivity ε∞, with the ions held: 3.82 along b, and from 3.80 to 3.84 in the plane of a and c, with a mean of 3.82. Well below the gap and above the vibrations, the mean gives a refractive index of 1.954, and the birefringence is 0.012.", "Born charges in e, as means over directions: Ca +2.43, Al +3.87, Nb +6.26, O1 −2.49 (principal values −3.77, −1.85 and −1.84), O2 −2.50 (principal values −3.84, −1.85 and −1.81), O3 −2.50 (principal values −3.80, −1.92 and −1.77).", "Static permittivity, with the ions free and the cell held: 22.9 along b, and from 21.3 to 22.9 in the plane of a and c, with a mean of 22.4. Of the 18.6 that the ions add to the mean, 2.23 comes from the vibration at 308 cm⁻¹ (kinetic energy 48% O and 40% Nb), 1.94 from that at 321 cm⁻¹ (43% O, 39% Nb and 10% Ca) and 1.88 from that at 185 cm⁻¹ (48% O and 38% Ca). The lowest vibration that adds 0.1 or more is at 132 cm⁻¹ (47% Ca and 45% Nb), and adds 0.18. The polar vibrations' mean frequency, weighted by what each adds and taken over inverse squares, is 254 cm⁻¹.", "Optical vibrations at Γ, without the longitudinal shift, run from 129 to 869 cm⁻¹, and number 57. The lowest one's kinetic energy is 47% Nb, 37% Ca and 14% O, and the highest one's 100% O. With the field that a long polar wave brings, the polar vibrations reach 830 cm⁻¹ at most, so the highest frequency is still the 869 of one that isn't polar."]}, "run_times": {"this_calculation": ["Our DFT code, r²SCAN0 DFPT Γ-point phonons with their ground state (20 atoms, 24 k-points): 42 min on 16 vCPUs (Intel Xeon).", "Our DFT code, r²SCAN DFPT Γ-point phonons with their ground state, 2 runs (20 atoms): 1.9 min (24 k-points) and 3.1 min (48 k-points) on 16 vCPUs (AMD EPYC).", "Our DFT code, r²SCAN0 single point (20 atoms, 12 k-points): 22 s on 16 vCPUs (AMD EPYC).", "Our DFT code, r²SCAN0 DFPT permittivity and Born charges with their ground state (20 atoms, 12 k-points): 2.8 min on 16 vCPUs (Intel Xeon).", "Our DFT code, r²SCAN DFPT permittivity and Born charges with their ground state, 2 runs (20 atoms): 30 s (12 k-points) and 3.4 min (48 k-points, 288-point k-mesh for the field's response in a reduced basis) on 16 vCPUs.", "Together these used 14 vCPU-hours."]}}